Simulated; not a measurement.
{"material": "amorphous Zr₅₃Al₄₇ oxide", "nominal_atomic_percent": {"Al": 17.0, "O": 63.83, "Zr": 19.17}, "how_its_cells_were_made": "The learned potential PET-MAD-S 1.6 cooled 6 melts of about 100 atoms (starting temperature 3500 to 3800 K) at 77 to 83 K/ps, with its pressure corrected to DFT's, to 45% of their starting temperature, and then to 300 K in a few ps. VASP, in r²SCAN+rVV10 without spin, then relaxed each glass's atoms and volume at 0 K. Springs kept the hot anions from pairing. So fast a quench leaves more disorder than a real glass has, and the composition may really crystallise or unmix.", "cell": "Number 6 of 6. One cell's values scatter about the glass's.", "atoms_in_the_cell": {"Al": 18, "O": 65, "Zr": 19}, "structure": {"method": "A learned potential's quench, last relaxed in r²SCAN+rVV10 by our DFT code.", "cubic_cell_side_angstrom": 10.521, "positions_angstrom": {"Al": [[0.96, 5.89, 8.18], [1.24, 7.19, 5.51], [3.33, 7.72, 0.43], [9.95, 10.09, 1.77], [9.07, 8.13, 4.31], [0.84, 1.69, 0.32], [7.08, 2.91, 9.05], [5.97, 10.49, 8.71], [4.05, 1.89, 10.17], [8.6, 5.56, 7.86], [10.33, 2.97, 8.3], [9.39, 7.81, 10.06], [5.03, 1.69, 4.15], [0.86, 1.62, 3.09], [2.71, 10.31, 0.72], [4.88, 3.73, 6.71], [3.65, 1.62, 7.33], [8.46, 0.15, 10.12]], "O": [[2.71, 9.08, 9.92], [3.45, 3.66, 0.53], [5.52, 3.01, 10.07], [8.72, 2.34, 8.21], [10.05, 7.67, 5.77], [10.33, 4.63, 7.63], [7.12, 1.07, 9.51], [6.02, 9.23, 9.88], [2.01, 6.64, 0.88], [6.42, 3.54, 3.97], [10.06, 9.01, 3.2], [1.95, 8.91, 5.73], [8.72, 9.22, 9.18], [4.58, 8.53, 7.0], [1.33, 0.22, 1.83], [6.4, 2.91, 7.35], [9.96, 6.84, 8.62], [1.14, 5.35, 5.31], [3.96, 2.83, 3.21], [2.53, 0.34, 7.23], [5.24, 5.31, 7.66], [7.5, 7.06, 7.9], [1.36, 0.45, 4.38], [7.51, 3.32, 1.46], [2.36, 1.24, 10.14], [1.64, 7.47, 3.78], [0.57, 2.26, 6.88], [1.11, 2.73, 1.72], [2.03, 5.13, 9.3], [8.87, 2.23, 5.21], [10.01, 5.59, 0.8], [2.06, 6.89, 7.18], [4.04, 6.92, 9.41], [9.02, 6.63, 3.41], [6.08, 1.41, 2.5], [1.3, 5.13, 2.66], [4.37, 0.54, 0.83], [8.46, 5.05, 6.12], [9.24, 0.01, 6.59], [10.01, 0.63, 0.14], [0.56, 9.26, 7.79], [9.14, 3.97, 3.61], [6.66, 10.18, 7.14], [6.15, 6.5, 4.94], [3.64, 3.26, 8.02], [8.01, 10.11, 1.24], [7.77, 8.69, 5.34], [7.88, 7.12, 0.16], [1.21, 2.93, 4.3], [3.1, 8.9, 1.89], [4.54, 0.9, 8.66], [9.65, 1.13, 2.8], [3.9, 4.83, 5.55], [4.27, 0.01, 4.27], [10.36, 8.47, 0.8], [4.4, 2.18, 5.83], [6.24, 8.92, 3.2], [5.8, 5.41, 0.06], [6.62, 0.9, 4.86], [7.95, 4.56, 9.25], [6.72, 5.63, 2.39], [4.16, 7.9, 4.49], [0.37, 3.12, 9.9], [4.13, 5.35, 2.7], [5.11, 7.78, 1.06]], "Zr": [[0.41, 7.04, 2.24], [5.25, 7.03, 2.93], [0.73, 0.25, 6.3], [8.92, 8.63, 7.22], [2.58, 9.4, 3.82], [4.11, 4.79, 9.42], [5.36, 3.77, 1.91], [7.96, 2.16, 3.26], [5.84, 9.45, 5.23], [2.57, 8.88, 7.88], [8.04, 5.14, 0.76], [7.69, 5.21, 4.26], [6.13, 7.22, 9.57], [7.73, 1.44, 6.58], [6.0, 9.99, 1.5], [10.31, 3.83, 5.45], [4.63, 6.63, 6.21], [2.65, 4.37, 3.92], [1.36, 4.53, 0.7]]}}, "density": {"method": "The volume that VASP's r²SCAN+rVV10 gave after the learned potential's quench.", "known_error": "It was 4% from the measured density (root mean square) in 45 oxide glasses and dense films.", "g_per_cm3": 4.65}, "thermal_conductivity": {"method": "Calculated by the harmonic theory of Allen and Feldman, in r²SCAN+rVV10 without spin, by our plane-wave PAW DFT code. That relaxed the cell's atoms again at its volume, to 0.003 eV/Å, and found its force constants by perturbation theory, at 500 eV and Γ. They were interpolated to 4×4×4 wavevectors, with the long-ranged forces of the Born charges. A mode's diffusivity sums its couplings to the others by the heat flux, and we gave that sum's delta function a Gaussian's standard deviation of 1.3 meV, which is four spacings of the lower half of the modes. The modes have Bose–Einstein statistics, and the structure is frozen at every temperature. Anharmonicity, the long free paths of sound waves, any electrons' heat and a film's interfaces are left out.", "known_error": "It usually reads low, and it failed its check on films. For about 55 bulk oxide glasses at room temperature, it gave a median 0.8 of the measured value, and 0.65 to 1.1 for eight in ten. About a quarter of those were measured as diffusivities, which we multiplied by our own heat capacities. For 19 oxide and nitride films the median was 0.8 too, but that range was 0.5 to 1.6, and it predicted the changes between one laboratory's films no better than assuming none. In–Zn and In–Ga–Zn oxides read 0.45 to 0.75, and no oxide of Hf or Zr could be checked. Other temperatures are nearly unchecked, and the cold values can be much lower still, as Si₃N₄'s was at 100 K.", "at_300_k_w_per_m_k": 1.17, "along_x_y_and_z_at_300_k_w_per_m_k": [1.15, 1.25, 1.11], "by_temperature_w_per_m_k": {"100 K": 0.501, "150 K": 0.75, "200 K": 0.936, "250 K": 1.07, "300 K": 1.17, "400 K": 1.29, "500 K": 1.36, "600 K": 1.4}}, "dielectric_response": {"method": "Perturbation theory in r²SCAN+rVV10 by our DFT code, on a shifted 2×2×2 mesh, with the ions' part from the harmonic modes at Γ. One soft mode can dominate that part in a cell.", "known_error": "These weren't themselves checked against measurements. In 356 oxide cells both constants were a median 2% above those of a method in VASP, whose static constant erred by about 25% against measured oxides. That one was 1.6 to 1.8 times too high for five of nine films with much La or Zr, and only 0.4 to 0.6 of the four highest measured constants, those of Nb₂O₅, SrTa₂O₆, LaLuO₃ and a bismuth borate.", "electronic_dielectric_constant": 3.98, "static_dielectric_constant": 19.3, "mean_born_charges_e": {"Al": 3.02, "O": -2.28, "Zr": 4.95}}, "run_times": ["r²SCAN+rVV10 relaxation, perturbation theory with a field and Allen–Feldman sums in our DFT code (102 atoms): 362 s on 16 vCPUs (AMD EPYC)."]}